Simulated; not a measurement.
{"material": "Ho on Ga₂AsSb(001)", "family": "semiconductors under one contact", "design": {"semiconductor": "Ga2AsSb", "face": "(001)", "contact": "Ho"}, "name": "Ho on Ga₂AsSb(001)", "semiconductor": "Ga2AsSb", "semiconductor_face": "(001)", "contact": "Ho", "contact_structure": "hcp", "contact_space_group": "P6_3/mmc", "spin": "none, so any magnetic order is left out", "terminating_element": null, "segregated_element": null, "method": "Periodic cells of alternating semiconductor and contact, each with two interfaces and its own orientation of the contact, which takes the strain. The learned potential PET-MAD chose each cell's endings and arrangement. Our DFT code then relaxed all but the semiconductor's middle in r²SCAN (PAW, 480 eV). A barrier joins r²SCAN's Fermi level to the bulk's HSE06 band edges through the electrostatic potential in that middle, with spin–orbit coupling in the valence edge. It and the interface energy are means of the cell's two interfaces. The interface energy is against the bulk semiconductor and the strained contact, whose strain energy is the learned potential's, at the chemical potentials given, which are in the middle of any range that is left free, and against the pure element for any added atoms. That with no reservoir has each cell at the potentials that favour it least, of those that the two crystals allow with the difference between the two mixed elements held as given. A relaxation has settled once its forces are under 0.12 eV/Å and the next step promises under 0.03 eV, or once they are under 0.35 eV/Å and two steps have gained under 0.03 eV.", "check_against_measurements": {"summary": "The calculated electron barriers were compared with 84 published values, for cleanly laid metals and a few silicides on 16 semiconductors, and their difference between two semiconductors under one contact was 0.42 eV off (root mean square), or 0.38 eV without two partly finished cases. Diamond, SiC, GaN and ZnO were then set aside, as their barriers had been 0.6 to 1.2 eV off in separate checks of changing the contact, and on the other eleven it was 0.30 eV off, against 0.58 eV for predicting none, with barriers that were 0.16 eV too low on average, and nearly 0.4 eV on ZnS, ZnTe and CdTe. The difference between two contacts on one III–V crystal was worse than predicting none, and so was that between two nitrides or other such compounds on Si or Ge. On Ge, counting a later comparison, six of the seven contacts that were calculated under 0.35 eV measure 0.49 to 0.60. The ordered alloys, InAs, GaSb, AlSb, AlP, BP, BAs, BeTe, CdSe, the polar faces of CdS, compound contacts on any of these but Si and Ge, hole barriers, interface energies and the effect of changing the face are unchecked.", "properties": {"electron barrier": {"bar": "missed, with an error in a change of 0.42 eV, against a bar of 0.40 and 1.50 for predicting no change, once two partly finished cases are counted", "least_change_taken_as_resolved": "0.45 eV"}}, "failed": {"a barrier's change between two contacts on one III–V crystal": "an error in a change of 0.22 eV, against a bar of 0.40 and 0.17 for predicting no change", "a barrier's change between two nitrides or other such compounds on Si or Ge": "an error in a change of 0.36 eV, against a bar of 0.40 and 0.26 for predicting no change"}}, "known_limit": "Where our DFT code holds a lanthanide's 4f shell in the core, it uses pslibrary's PAW files with an added f projector. That projector was set by agreement with VASP, so a repeat in VASP isn't wholly independent.", "notes": ["arsenic's chemical potential is against its layers as r²SCAN relaxed them, which lie much further apart than in grey arsenic", "the 4f electrons of Ho are held in the core, as for a trivalent atom", "every interface is clean and at 0 K; the search lets the outer 3 to 4 Å of each crystal mix, which for a reactive metal can take up most or all of the contact, as that may be only 11 Å thick", "the search is short and can miss the lowest arrangement, and the barriers have no image lowering or band bending", "the k-mesh is shifted to leave out the zone's centre, so states at a band's very edge aren't sampled; a negative barrier means that the Fermi level lies in the band, and its size is rough", "VASP supplied the band edges' small steps from the k-mesh to the true extrema, and the spin–orbit shift", "the learned potential was given Y in place of Ho", "the two mixed elements' chemical potentials differ as the energies of formation of GaAs and GaSb do, or as nearly as the contact allows", "Ga₂AsSb is an ordered crystal, which stands for the alloy with equal parts", "a parent compound's calculated gap is 0.2 to 0.4 eV too narrow, so this crystal's is probably narrower than the real alloy's"], "caution": "Some of these results are doubtful; see the notes after them.", "electron_barrier_eV": -0.11, "hole_barrier_eV": 0.53, "hse06_band_gap_eV": 0.41, "interface_energy_J_per_m2": -3.88, "interface_energy_with_no_reservoir_J_per_m2": -3.66, "values_are": "means over the cells", "cells_without_a_result": 0, "barrier_standard_error_eV": 0.14, "barrier_standard_error_is": "from the 0.14 eV by which such a contact's cells usually scatter", "chemical_potentials_against_the_elements_eV": {"Ga": -0.2, "As": -0.63, "Sb": -0.2, "Ho": 0.0}, "cells": [{"contact_face": "(0001)", "contact_strains_percent": [-1.8, -5.5], "area_angstrom2": 52.3, "formula": "As18Ga24Ho29Sb13", "electron_barrier_eV": -0.11, "hole_barrier_eV": 0.53, "interface_energy_J_per_m2": -3.88, "rough_electron_barriers_at_the_semiconductors_upper_and_lower_faces_from_the_field_in_its_middle_eV": [-0.17, -0.06], "depth_of_the_deepest_atom_whose_bonding_differs_from_the_bulks_angstrom": 4.3, "k_mesh": [6, 4, 1], "largest_force_eV_per_angstrom": 0.064, "relaxation_settled": true, "thickest_mixed_layer_angstrom": 6.1, "contact_atoms": 29, "contact_atoms_over_3.6_angstrom_from_the_semiconductors": 5, "structure_from_the_learned_potential": {"lattice_angstrom": [[4.176, 4.176, 0.0], [-8.351, 4.176, 0.0], [-0.648, 2.686, 43.359]], "species": ["As", "Ho", "Ho", "Ho", "Ho", "Ho", "As", "As", "As", "Ho", "Ho", "As", "Ho", "Ho", "Ho", "Ga", "Ga", "Ga", "Sb", "Sb", "Sb", "Ga", "Ga", "Ga", "As", "As", "As", "Ga", "Ga", "Ga", "Sb", "Sb", "Sb", "Ga", "Ga", "Ga", "As", "As", "As", "Ga", "Ga", "Ga", "Sb", "Sb", "Sb", "Ga", "Ga", "Ga", "As", "As", "As", "Ga", "Ga", "Ga", "Sb", "Sb", "Sb", "Ga", "Ga", "Ga", "Ho", "Ho", "Ho", "As", "Ho", "As", "Ho", "As", "Sb", "Ho", "Ho", "Ho", "Ho", "As", "Ho", "Ho", "Ho", "Ho", "Ho", "Ho", "Ho", "Ho", "Ho", "Ho"], "cartesian_positions_angstrom": [[-1.972, 6.362, -19.28], [-6.673, 5.084, -18.506], [-3.678, 3.728, -18.678], [-0.434, 3.937, -18.52], [2.535, 4.936, -18.292], [-2.152, 6.665, -16.064], [-4.319, 4.703, -16.049], [0.186, 4.875, -15.913], [0.048, 0.648, -15.937], [2.092, 2.742, -15.409], [-1.985, 2.788, -15.427], [-2.095, 6.91, -13.28], [-4.227, 4.777, -13.15], [0.042, 4.948, -13.039], [0.05, 0.504, -13.027], [2.033, 2.673, -12.517], [-2.027, 2.878, -12.325], [-2.122, 5.545, -11.16], [0.058, 2.262, -10.484], [-4.504, 6.26, -10.284], [-3.942, 2.124, -10.195], [0.011, 0.092, -8.768], [0.086, 4.19, -8.624], [-4.254, 4.215, -8.6], [-6.321, 4.16, -7.276], [2.15, 4.177, -7.279], [-2.079, 4.186, -7.319], [-2.093, 6.247, -5.898], [-6.258, 6.261, -5.899], [-2.089, 2.102, -5.907], [-4.176, 2.088, -4.326], [-4.176, 6.264, -4.326], [0.0, 2.088, -4.326], [-4.176, 4.176, -2.748], [0.0, 0.0, -2.748], [0.0, 4.176, -2.748], [-6.264, 4.176, -1.374], [2.088, 4.176, -1.374], [-2.088, 4.176, -1.374], [-2.088, 6.264, 0.0], [-6.264, 6.264, 0.0], [-2.088, 2.088, 0.0], [-4.176, 2.088, 1.579], [-4.176, 6.264, 1.579], [0.0, 2.088, 1.579], [-4.176, 4.176, 3.158], [0.0, 0.0, 3.158], [0.0, 4.176, 3.158], [-6.264, 4.176, 4.531], [2.088, 4.176, 4.531], [-2.088, 4.176, 4.531], [-2.145, 6.304, 5.859], [-6.368, 6.258, 5.974], [-2.083, 2.048, 5.878], [-4.204, 6.595, 7.518], [-0.025, 6.053, 7.447], [-0.162, 2.014, 7.743], [-3.451, 4.211, 8.402], [-0.572, 0.152, 9.885], [-0.733, 4.156, 9.462], [-6.734, 6.292, 10.283], [-2.64, 6.365, 10.226], [-2.839, 2.125, 10.408], [-4.798, 4.228, 10.536], [-0.64, 0.159, 12.847], [1.527, 2.156, 13.142], [-0.489, 4.168, 13.414], [-2.657, 2.158, 13.311], [-2.662, 6.33, 13.194], [-4.733, 4.229, 13.315], [1.448, 1.951, 15.946], [-2.591, 2.152, 16.221], [-2.641, 6.171, 16.106], [-0.446, 4.169, 16.437], [0.081, 2.464, 19.012], [3.733, 3.498, 18.394], [-2.111, 4.934, 18.991], [1.194, 5.662, 19.583], [-5.316, 4.286, 18.502], [-1.054, 1.35, 22.614], [2.206, 2.456, 21.531], [-3.81, 3.988, 21.972], [-0.544, 4.672, 22.068], [-2.841, 7.36, 21.529]]}, "structure_relaxed_in_r2scan": {"lattice_angstrom": [[4.176, 4.176, 0.0], [-8.351, 4.176, 0.0], [-0.697, 2.582, 43.016]], "species": ["As", "Ho", "Ho", "Ho", "Ho", "Ho", "As", "As", "As", "Ho", "Ho", "As", "Ho", "Ho", "Ho", "Ga", "Ga", "Ga", "Sb", "Sb", "Sb", "Ga", "Ga", "Ga", "As", "As", "As", "Ga", "Ga", "Ga", "Sb", "Sb", "Sb", "Ga", "Ga", "Ga", "As", "As", "As", "Ga", "Ga", "Ga", "Sb", "Sb", "Sb", "Ga", "Ga", "Ga", "As", "As", "As", "Ga", "Ga", "Ga", "Sb", "Sb", "Sb", "Ga", "Ga", "Ga", "Ho", "Ho", "Ho", "As", "Ho", "As", "Ho", "As", "Sb", "Ho", "Ho", "Ho", "Ho", "As", "Ho", "Ho", "Ho", "Ho", "Ho", "Ho", "Ho", "Ho", "Ho", "Ho"], "cartesian_positions_angstrom": [[-2.013, 6.324, -19.144], [-6.498, 5.111, -18.428], [-3.589, 3.581, -18.564], [-0.3, 3.893, -18.423], [2.662, 4.959, -18.283], [-2.221, 6.621, -16.033], [-4.389, 4.71, -16.067], [0.176, 4.893, -15.864], [0.047, 0.633, -15.894], [2.044, 2.758, -15.38], [-1.972, 2.773, -15.394], [-2.11, 6.946, -13.283], [-4.224, 4.778, -13.191], [-0.02, 4.969, -13.078], [0.039, 0.517, -13.025], [1.999, 2.672, -12.511], [-2.037, 2.857, -12.371], [-2.134, 5.548, -11.175], [0.043, 2.232, -10.468], [-4.501, 6.3, -10.279], [-3.94, 2.143, -10.203], [0.011, 0.112, -8.749], [0.094, 4.201, -8.655], [-4.294, 4.228, -8.629], [-6.327, 4.154, -7.254], [2.142, 4.17, -7.272], [-2.093, 4.193, -7.347], [-2.092, 6.228, -5.906], [-6.257, 6.257, -5.901], [-2.092, 2.108, -5.924], [-4.176, 2.088, -4.326], [-4.176, 6.264, -4.326], [0.0, 2.088, -4.326], [-4.176, 4.176, -2.748], [0.0, 0.0, -2.748], [0.0, 4.176, -2.748], [-6.264, 4.176, -1.374], [2.088, 4.176, -1.374], [-2.088, 4.176, -1.374], [-2.088, 6.264, 0.0], [-6.264, 6.264, 0.0], [-2.088, 2.088, 0.0], [-4.176, 2.088, 1.579], [-4.176, 6.264, 1.579], [0.0, 2.088, 1.579], [-4.176, 4.176, 3.158], [0.0, 0.0, 3.158], [0.0, 4.176, 3.158], [-6.264, 4.176, 4.531], [2.088, 4.176, 4.531], [-2.088, 4.176, 4.531], [-2.162, 6.312, 5.866], [-6.388, 6.25, 5.989], [-2.082, 2.032, 5.915], [-4.204, 6.554, 7.493], [-0.047, 6.07, 7.442], [-0.156, 2.006, 7.791], [-3.454, 4.213, 8.431], [-0.656, 0.335, 10.084], [-0.74, 4.211, 9.423], [-6.771, 6.413, 10.329], [-2.757, 6.455, 10.264], [-2.904, 2.191, 10.505], [-4.9, 4.269, 10.523], [-0.617, 0.247, 12.95], [1.54, 2.26, 13.154], [-0.513, 4.223, 13.446], [-2.678, 2.23, 13.323], [-2.664, 6.394, 13.233], [-4.757, 4.315, 13.295], [1.554, 2.141, 15.971], [-2.601, 2.217, 16.162], [-2.712, 6.362, 16.181], [-0.496, 4.277, 16.358], [0.042, 2.541, 18.926], [3.726, 3.622, 18.558], [-2.153, 4.87, 18.92], [1.036, 5.767, 19.384], [-5.316, 4.418, 18.505], [-1.044, 1.176, 22.222], [2.184, 2.23, 21.402], [-3.772, 3.879, 21.787], [-0.486, 4.511, 21.883], [-2.747, 7.129, 21.405]]}}], "notes_on_the_results": {"notes": ["in cell 1 the two interfaces together are rich in the semiconductor's anions, as the search could choose among a face's endings and add atoms; a real contact with fewer to draw on could have another barrier", "at electron barriers under 0.19 eV the Fermi level is inside r²SCAN's own conduction band, whose electrons may hold the barrier up", "in its cell the two crystals have mixed, so the interface isn't abrupt: the barrier there is that of the mixed layer found, and not of the contact's own crystal and face, and the interface energy includes the heat of that reaction, as far as this thin cell and short search let it go", "the search could add or remove atoms at the chemical potentials given, as if from a reservoir, and the interface energy includes what that gained; had the two crystals been their only source, with pure elements left over or the alloy's proportions shifted, the same cells would give −3.66 J/m², or less if those elements reacted in turn", "along (001) this ordered alloy is a stack of pure planes, and the search tried only three of each face's four endings, so which parent compound's layer meets the contact, and a surplus of up to a plane, may come from that limit or from only a slight preference"]}, "run_times": ["structure search with the learned potential PET-MAD, 2 runs (84 to 154 atoms): 419 to 652 s each on 16 vCPUs (AMD EPYC).", "r²SCAN relaxation in our DFT code (84 atoms): 81 s on 16 vCPUs (AMD EPYC).", "r²SCAN single point in our DFT code (84 atoms): 576 s on 16 vCPUs (AMD EPYC)."]}